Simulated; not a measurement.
{"formula": "MgVPd6", "space_group": "P4/mmm", "property": "magnetic ground state among collinear orders", "method": {"name": "r²SCAN", "program": "dft", "known_error": "On metals of V to Ni other than oxides and halides in our tests, it told rightly whether a magnet has a net moment or is an antiferromagnet in 82 of 96, made strong magnets' net moments 14% too large on average, and gave moments to 13 of 22 that have no magnetic order. Its competing phases and elements may have used any of our builds. Put on one zero, their energies agreed within 0.13 meV per atom in nine of ten, but about one magnetic run in fifty ended in another state."}, "notes": ["The moments are spins alone, and a site's is that within a sphere whose radius is about 0.4 of its atom's shortest bond.", "Plain r²SCAN's moments in the antiferromagnetic metals that we tested were about right where the measured ones are large, but 1 to 2 μB too high where those are about 2 μB or less. Plain r²SCAN also gives moments, small or large, to many metals that have no magnetic order."], "caution": "Some of these results are doubtful; see the notes after them.", "values": {"magnetic_order": "antiferromagnetic", "kind_of_order_is_decided_in_this_method": true, "net_moment_μB_per_formula_unit": 0.0, "site_moments_μB": {"V": [1.43, -1.43]}, "list_of_orders": [{"order": "the ground state's order (spins opposed in all of the V–V pairs at 3.89 Å and none at 7.78 Å)", "energy_meV_per_magnetic_atom": -53}, {"order": "spins opposed in all of the V–V pairs at 3.89 Å and all at 7.78 Å", "energy_meV_per_magnetic_atom": -53}, {"order": "spins opposed in half of the V–V pairs at 3.89 Å and all at 7.78 Å (1.0 μB on V)", "energy_meV_per_magnetic_atom": -5.4}, {"order": "spins opposed in none of the V–V pairs at 3.89 Å and all at 7.78 Å (0.9 μB on V)", "energy_meV_per_magnetic_atom": -4.9}, {"order": "parallel spins (0.7 μB on V)", "energy_meV_per_magnetic_atom": 0}]}, "structure": {"cell": {"a": 3.896, "c": 7.802}, "sites": [["Mg", "1a", 0, 0, 0], ["V", "1b", 0, 0, 0.5], ["Pd", "1c", 0.5, 0.5, 0], ["Pd", "1d", 0.5, 0.5, 0.5], ["Pd", "4i", 0, 0.5, 0.259]], "relaxed_in": "r²SCAN", "starting_structure": "a calculated one from the Alexandria database"}, "ground_state": {"method": "r²SCAN", "program": "dft", "energy_above_hull_meV_per_atom": 0}, "notes_on_the_results": {"notes": ["By their coarse meshes of k-points, the list's energies can be several meV off.", "Spins are opposed in all of the V–V pairs at 3.90 Å and in none at 5.51 Å. The spins form alternating (110) layers, 2.8 Å apart.", "This is the lowest state found from eight collinear starts. The list's distances and energies, per V, are from rougher runs with fewer k-points, on the structure relaxed from parallel spins. With the two compared states relaxed and with the full k-points, this state lies 56 meV per V below parallel spins. The list leaves out further states, from −0.7 up."]}}